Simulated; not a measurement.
{"formula": "C40H24F4N2O8Rh2", "space_group": "P-1", "property": "refractive index and optical absorption", "method": {"name": "r²SCAN+rVV10 by independent particles, moved to HSE06's gap, without excitons, local fields, phonons or spin–orbit coupling", "program": "dft"}, "notes": ["The onsets share the error of HSE06's gap. In our tests on 13 compounds of Ru, Rh or Os without moments, to which it gave under 2.3 eV, HSE06's gap was always wider than the measured one, by 0.35 eV on average.", "Coordinates of k are in the reciprocal axes of the conventional cell."], "caution": "Some of these results are doubtful; see the notes after them.", "values": {"refractive_index_at_long_wavelengths": 1.83, "electronic_permittivity": 3.36, "refractive_index_at_589_nm": 2.34, "refractive_index_at_589_nm_by_polarisation": {"at 35° from b": 1.71, "at 25° from c": 1.92, "at 3° from a": 3.4}, "birefringence_at_long_wavelengths": 0.333, "birefringence_at_589_nm": 1.693, "abbe_number": null, "onset_of_direct_absorption_at_1_per_μm_eV": 2.08, "onset_above_band_gap_eV": 0.0, "onset_of_direct_absorption_at_10_per_μm_eV": 2.08, "direct_absorption_at_589_nm_per_μm": 17, "efficiency_of_an_ideal_solar_cell_0.5_μm_thick_by_direct_absorption_percent": 13.9}, "structure": {"cell": {"a": 9.747, "b": 10.83, "c": 11.181, "alpha": 66.22, "beta": 66.35, "gamma": 65.05}, "sites": [["N", "2i", 0.1508, 0.4694, 0.0141], ["H", "2i", 0.0143, 0.8496, 0.1302], ["H", "2i", 0.0999, 0.4497, 0.5734], ["H", "2i", 0.1458, 0.9165, 0.8149], ["H", "2i", 0.1405, 0.4847, 0.2446], ["H", "2i", 0.2483, 0.0736, 0.6635], ["H", "2i", 0.276, 0.1501, 0.1417], ["H", "2i", 0.2606, 0.2276, 0.4252], ["H", "2i", 0.2964, 0.7456, 0.6154], ["H", "2i", 0.3631, 0.3826, 0.6041], ["H", "2i", 0.3058, 0.9053, 0.3775], ["H", "2i", 0.3856, 0.3854, 0.814], ["H", "2i", 0.4357, 0.9198, 0.0835], ["Rh", "2i", 0.3818, 0.4826, 0.0085], ["C", "2i", 0.0189, 0.9574, 0.8341], ["C", "2i", 0.0171, 0.5095, 0.1105], ["C", "2i", 0.0257, 0.5136, 0.2325], ["C", "2i", 0.0585, 0.1221, 0.1697], ["C", "2i", 0.0703, 0.9153, 0.1338], ["C", "2i", 0.1082, 0.4504, 0.667], ["C", "2i", 0.1357, 0.4573, 0.9048], ["C", "2i", 0.2209, 0.0829, 0.1392], ["C", "2i", 0.2581, 0.4127, 0.6841], ["C", "2i", 0.2343, 0.8711, 0.1042], ["C", "2i", 0.2716, 0.4146, 0.8002], ["C", "2i", 0.3085, 0.9556, 0.1065], ["C", "2i", 0.3473, 0.113, 0.6011], ["C", "2i", 0.33, 0.7357, 0.0687], ["C", "2i", 0.3544, 0.1991, 0.4692], ["C", "2i", 0.3948, 0.7865, 0.5539], ["C", "2i", 0.3994, 0.8745, 0.4224], ["C", "2i", 0.4713, 0.077, 0.6522], ["C", "2i", 0.4828, 0.25, 0.391], ["C", "2i", 0.4886, 0.3416, 0.2499], ["O", "2i", 0.257, 0.6659, 0.063], ["O", "2i", 0.3794, 0.3617, 0.2032], ["O", "2i", 0.3984, 0.6065, 0.8135], ["O", "2i", 0.4781, 0.6992, 0.0467], ["F", "2i", 0.0292, 0.7573, 0.7943], ["F", "2i", 0.465, 0.9911, 0.7797]], "relaxed_in": "r²SCAN+rVV10", "starting_structure": "a measured one from the Crystallography Open Database"}, "ground_state": {"method": "r²SCAN+rVV10", "program": "dft", "energy_above_hull_meV_per_atom": 264, "magnetic_order": "none"}, "notes_on_the_results": {"notes": ["The shift to HSE06's gap, of 1.04 eV, is probably set by d or f levels. It would then be false for the other transitions, and this spectrum far from the real one.", "Every transition is moved up by 1.04 eV, which makes the least direct gap 2.08 eV, as in HSE06. That is also its band gap.", "The transition across r²SCAN+rVV10's least direct gap, at the zone-boundary point k = (0, 0.5, 0), is weak: its Kane energy 2|p|²/m is 0.45 eV, as a mean over polarisations. The first transition at that point whose mean Kane energy is 1 eV or more lies 1.86 eV higher. But absorption is strong just above that gap, so the transition across the least direct gap doesn't describe the edge.", "Some polarisation reaches 1 per μm at 2.08 eV, and each has done so by 3.66 eV. But they don't all reach it at once until 4.33 eV.", "Up to 9 eV, the mean ε₂, smoothed by 0.1 eV, has 8 peaks, of which the lowest in energy and the most prominent are 2.1 at 2.1 eV, 4.0 at 4.5 eV, 4.2 at 6.5 eV and 1.9 at 7.5 eV.", "Light of 589 nm lies above the direct gap, so the index there is the real part of a complex one, which we haven't tested and which can change fast with the wavelength. The mean index doesn't rise from 656 nm to 486, where it is 2.04 and 1.70, so it has no Abbe number.", "The mean indices, the absorption, its onsets and the efficiency are from n and k averaged over the three principal polarisations, whose permittivities are the eigenvalues of the complex tensor. The electronic permittivity is the mean of those eigenvalues in the static limit, and so needn't be the mean index squared. At 589 nm the three polarisations have indices of 1.71, 1.92 and 3.40, and coefficients 4πk/λ of under 0.01, under 0.01 and 51 per μm. The onsets that are given for single polarisations are for linear ones, which needn't be these. Where the polarisations differ much, a real film or powder can be far from their mean, depending on its grains' size and orientation.", "Sunlight (AM1.5G) offers 12.9 mA/cm² above the band gap of 2.08 eV, of which a film 500 nm thick on a mirror, with no reflection at its front, absorbs 8.6. With only the radiative loss of a perfect absorber with that gap, a film's efficiency would be 13.9%. That is as uncertain as the absorption near the edge.", "The shift exceeds the gap that it corrects, so the strength of the absorption near the edge is uncertain. Local fields would lower the index and the absorption most for light polarised perpendicular to its chains.", "The remaining notes are on the crystal's structure and ground state.", "In our tests on compounds of Rh, Ir, Pd, Pt or Au with oxygen or a halogen, so narrow a gap in r²SCAN+rVV10 was typically 45 to 65% narrower than HSE06's, which may itself be too wide."], "on_the_method": {"known_error": "In our test on pyrite, in which so large a shift was set by d levels, this method put the edge of absorption over 1 eV too high."}}, "run_times": {"this_property": ["HSE06 single point with band energies (80 atoms, 8 k-points, bands at 5 k-points): 44 s on 32 vCPUs (AMD EPYC).", "r²SCAN+rVV10 single point with independent-particle optics (80 atoms, 3×3×3 k-mesh, 375 bands, k·p interpolation between the k-points): 1.9 min on 16 vCPUs (AMD EPYC).", "r²SCAN+rVV10 single point with independent-particle optics (80 atoms, 3×3×3 k-mesh, 1 k-point for the optics, 108 empty bands): 67 s on 16 vCPUs (AMD EPYC).", "Together these used 73 vCPU-minutes."]}}